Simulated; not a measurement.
{"formula": "Bi3Mn2O7", "space_group": "P2_1", "property": "magnetic ordering temperature, exchange couplings and magnons", "method": {"name": "r²SCAN+U (U = 1.7 eV on Mn) fit to collinear orders' energies, with a classical Monte Carlo", "program": "The DFT code and UppASD 6.0.2", "known_error": "On oxides and fluorides with a U it was mostly too low, and came within a quarter of the measured ordering temperature for 7 of 9 in our first test but only 1 of 11 in a second, where it gave 0.1 to 2 times the measured one, and it was far too high for a ferromagnetic iodide."}, "notes": ["These values belong to the calculated collinear order, which may well not be the real one, and another order would have others.", "The couplings are from the energies of collinear orders, with the relaxed crystal held. 24 runs were made, in cells of up to 48 atoms. The k-meshes have 16 to 30 points.", "The Curie–Weiss temperature is much rougher than an ordering temperature, and can have the wrong sign where couplings compete.", "A coupling's neighbours are the number of such pairs that an atom of its first site has, on average.", "With a U the couplings and magnons may still be too strong. Classical spins order too low, which can hide that in the temperature.", "An element's sites are numbered as they come in the structure.", "The values leave out spin–orbit coupling.", "The remaining notes are on the crystal's structure and ground state.", "In our tests on oxides, the gap in r²SCAN with a U missed measured ones by 0.5 eV on average, and was about as often too wide as too narrow.", "r²SCAN+U can choose the wrong magnetic order, or give one to a crystal that really has none."], "caution": "Some of these results are doubtful; see the notes after them.", "structure": {"cell": {"a": 5.644, "b": 6.008, "c": 10.722, "beta": 105.64}, "sites": [["Bi", "2a", 0.0195, 0, 0.1479], ["Bi", "2a", 0.257, 0.111, 0.5364], ["Bi", "2a", 0.489, 0.0702, 0.8819], ["Mn", "2a", 0.1554, 0.4833, 0.3038], ["Mn", "2a", 0.3827, 0.5507, 0.7002], ["O", "2a", -0.1333, 0.1705, 0.9652], ["O", "2a", 0.0755, 0.7445, 0.6996], ["O", "2a", 0.0727, 0.2099, 0.6771], ["O", "2a", 0.3082, 0.4515, 0.5065], ["O", "2a", 0.3414, 0.2795, 0.2288], ["O", "2a", 0.3886, 0.4342, 0.8904], ["O", "2a", 0.4181, 0.6977, 0.2972]], "relaxed_in": "r²SCAN+U (U = 1.7 eV on Mn)", "starting_structure": "a calculated one from the Materials Project"}, "values": {"neel_temperature_K": 70, "mean_field_temperature_K": 179, "curie_weiss_temperature_K": 63, "model_keeps_the_order": true, "magnon_bandwidth_meV": 36, "fastest_magnon_speed_km_per_s": 4.1, "mean_spins_with_what_they_induce_μB": {"Mn1": 4.0, "Mn2": 5.0}, "chief_couplings": [{"pair": "Mn1–Mn2", "distance_Å": 3.99, "neighbours": 1, "spins": "parallel", "J_meV": 18.5}, {"pair": "Mn1–Mn2", "distance_Å": 4.11, "neighbours": 1, "spins": "opposed", "J_meV": -15.6}, {"pair": "Mn1–Mn2", "distance_Å": 4.3, "neighbours": 1, "spins": "parallel", "J_meV": 8.3}, {"pair": "Mn1–Mn2", "distance_Å": 4.56, "neighbours": 1, "spins": "parallel", "J_meV": 7.2}, {"pair": "Mn1–Mn1", "distance_Å": 5.64, "neighbours": 2, "spins": "parallel", "J_meV": -1.2}, {"pair": "Mn1–Mn1", "distance_Å": 5.81, "neighbours": 2, "spins": "opposed", "J_meV": 1.0}, {"pair": "Mn2–Mn2", "distance_Å": 6.01, "neighbours": 2, "spins": "parallel", "J_meV": -1.2}]}, "ground_state": {"method": "r²SCAN+U", "program": "dft", "energy_above_hull_meV_per_atom": 59, "magnetic_order": "antiferromagnetic"}, "notes_on_the_results": {"notes": ["They are fitted to E = −Σ J e·e over pairs of unit vectors, so a positive J favours parallel spins. There are 16 couplings, out to 6.9 Å, which take in those of longer bonds. Of the couplings, 9 are too small to tell from none, and taken as none. The fit misses the energies by 0.59 meV per spin, where those energies span 50 meV per spin. With only 8 of the couplings it misses by 0.74, so the others may be standing in for something else, and the results are rough.", "All of one atom's couplings add up to: Mn1 +45.2, Mn2 +47.1 meV. In such a sum each counts as positive where it favours this order. In the model, parallel spins lie 15 meV per spin above this order, with the structure held.", "In the model this order is stable against every small turn, so no spiral, canting or other order lies lower.", "In one direction its order has next to no stiffness, since its layers or chains are hardly coupled or since couplings cancel, and a lone layer or chain of such spins never quite orders. So the Monte Carlo's figure is only an estimate: the temperature at which the order spreads across the finite sample that was simulated, or across one of its layers. Whether and where the real crystal orders would depend on its anisotropy and on quantum fluctuations, which are left out.", "The magnons are from linear spin-wave theory without anisotropy. The long waves' speed in the slowest direction couldn't be settled.", "With the same couplings, quantum spins that all had one S would have mean-field and Curie–Weiss temperatures (S + 1)/S times as large as these classical ones. But the model's moments differ in size, and if the real spins do too, no such factor holds.", "The remaining notes are on the crystal's structure and ground state.", "The crystal's relaxation moved far from the starting structure.", "In rougher runs, whose k-points may differ, another magnetic order lies only 1.8 meV per Mn below the one that is given, and has a gap in r²SCAN+U that is about 0.4 eV wider."]}, "run_times": {"this_property": ["r²SCAN+U single point, 22 runs (spin-polarised): from 17 s (24 atoms, 30 k-points) to 43 s (48 atoms, 20 k-points) on 16 vCPUs (AMD EPYC), summing to 11 min.", "r²SCAN+U single point, 2 runs (24 atoms, 30 k-points, spin-polarised): 46 to 48 s each on 4 vCPUs (AMD EPYC).", "UppASD, classical Heisenberg Monte Carlo temperature scan with the model's ground state and spin waves (4 spins and 14 couplings per cell, supercells of some thousands of spins): 23 s on 16 vCPUs (Intel Xeon).", "Together these used 3.1 vCPU-hours."]}}